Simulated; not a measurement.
{"formula": "Ti2In5", "space_group": "P4/mbm", "property": "dilute substitutional solute", "of": {"solute": "Sb"}, "method": {"name": "r²SCAN supercell, relaxed in a fixed cell and corrected for its strain", "program": "dft", "known_error": "In pure non-magnetic metals, plain r²SCAN missed 22 measured heats of solution by 0.13 eV on average and up to 0.5, 32 changes of volume by 0.6 Å³ and up to 3.8, with transition metals' the worst, and 18 bindings with a vacancy by 0.07 eV and up to 0.2, and all three heats at saturation were 0.3 to 0.7 eV too high; no compound was checked; no magnet was checked in this functional."}, "notes": ["One atom of Sb took the place of one of In or Ti in an antiferromagnetic supercell of 56 atoms that repeats every 11.7 Å, and the atoms were relaxed in the fixed cell. Each of three unlike sites was calculated.", "An element's sites are numbered in the order in which the structure lists them.", "The remaining notes are on the crystal's structure and ground state.", "r²SCAN can give a metal moments that are too large, or that the real one lacks, and can choose the wrong order."], "caution": "Some of these results are doubtful; see the notes after them.", "structure": {"cell": {"a": 10.025, "c": 3.004}, "sites": [["Ti", "4g", 0.1796, 0.6796, 0], ["In", "2c", 0, 0.5, 0.5], ["In", "8j", 0.0641, 0.207, 0.5]], "relaxed_in": "r²SCAN", "starting_structure": "a measured one from the Crystallography Open Database"}, "values": {"replaces": "In", "site": ["In", "2c", 0, 0.5, 0.5], "heat_of_solution_from_its_element_eV": -0.22, "chemical_potential_of_the_replaced_atom_for_that_heat_from_its_element_eV": -0.24, "heat_of_solution_at_saturation_eV": 0.38, "change_of_volume_Å3_per_solute_atom": 0.1}, "ground_state": {"method": "r²SCAN", "program": "dft", "energy_above_hull_meV_per_atom": 0, "magnetic_order": "antiferromagnetic"}, "notes_on_the_results": {"notes": ["Its heat of solution on In1 is −0.22 eV, counted from rhombohedral Sb (space group R-3m), so dissolving it gives off heat. That is for the growth of the host that favours the solute most, with a chemical potential, counted from the element at 0 K, of −0.24 eV for In, in equilibrium with solid TiIn from the Materials Project. The heat would be −0.12 eV on In2 and 1.23 eV on Ti, in the growth that favours each. So those differences needn't be site preferences. The Sb prefers the site of In1 to that of Ti by 2.04 eV where the host is grown poorest in In, and the site of In1 to that of Ti by 1.22 eV where it is poorest in Ti. At saturation the heat on In1 is 0.38 eV, with chemical potentials, counted from the elements at 0 K, of −0.43 eV for Sb and −0.07 eV for In, in equilibrium with solid InSb from the Materials Project and solid TiSb from the Materials Project. The higher the heat at saturation, the less dissolves.", "With the Sb on In1, relaxing moves the nearest atoms: 4 Ti by 0.05 Å inwards; 6 In by 0.05 Å outwards. The Sb stays on the site, and as nearest neighbours has 4 Ti at 2.91 Å and 6 In at 3.06 Å. By the cell's stress and the host's bulk modulus, each atom of Sb would hardly change the crystal's volume, by 0.1 Å³. The Sb itself has next to no moment. The cell has a net moment of 2.43 μB.", "On In2 the Sb would change the volume by −0.2 Å³, and has 4 Ti at 2.95 to 3.05 Å and 6 In at 3.04 to 3.30 Å.", "With the Sb on Ti, a check fails. It changes the moments of atoms over 5.1 Å away by up to 0.3 μB, so the supercell has left the crystal's magnetic state. That bears only on a much dearer site's figure.", "No site between the atoms was calculated. Each cell was relaxed again after the Sb had been pushed 0.3 Å off its place, so that no symmetry could hold it. That lowered the cell's energy by 0.04 eV for the lone Sb on In1 and 0.03 eV for the lone Sb on In2, and the results above are for those forms. A lower form may still have been missed. Zero-point motion and the entropy of vibrations are left out."]}, "run_times": {"this_property": ["Choice of a supercell: 3 s on 16 vCPUs (AMD EPYC).", "r²SCAN single point, 8 runs (spin-polarised): from 31 s (14 atoms, 500 k-points) to 16 min (56 atoms, 5×5×5 k-mesh) on 16 vCPUs, summing to 53 min.", "r²SCAN relaxation in a fixed cell, 11 runs (56 atoms, 3×3×3 k-mesh, spin-polarised): from 74 s (3 steps) to 6.2 min (6 steps) on 16 vCPUs (AMD EPYC), summing to 40 min.", "Together these used 25 vCPU-hours.", "Its runs, timed or not, include those on the perfect crystal, but not any shared ones behind its elements' energies and its competing phases."]}}